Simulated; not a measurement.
{"formula": "Ba2Pd3InSb4", "space_group": "P-4m2", "property": "orbital make-up of the electronic states", "method": {"name": "r²SCAN+rVV10, with Löwdin's projections of the states", "program": "our DFT code", "known_error": "In our tests on 61 crystals, our DFT code and VASP agreed within 0.05 eV on a centre and 1 point on a share nine times in ten, but another choice of orbitals often changes a share by 10 to 60% of itself, and typically moves a centre by 0.1 eV, or by 0.3 for an early metal's d and 0.7 for a metal's p."}, "notes": ["Our DFT code projects the states on free atoms' orbitals, made orthogonal by Löwdin's method, and our own script averages over energy, so counts and shares are approximate.", "A shell's centre is the mean energy of the middle 80% of its filled states, over all its element's atoms, and its marks are the means around their 10% and 90% points. Its count includes its share of the bonds, so a formally empty shell has one too.", "Energies are from the Fermi level, and states are counted down to −12 eV, or −17 for Ba 5p, In 5s, In 5p, Sb 5s and Sb 5p. A shell may have gaps between its marks, so its centre is a mean and needn't be a level. Weight in a distant band can pull a mark far out, and the centre too.", "Densities of states are of both spins, and are converged to about 5%, except beside narrow peaks and in dips. Those at the Fermi level are averaged over about 0.1 eV, so beside a steep edge they take in its tail.", "The rest of the states lies in shells that aren't named, such as most elements' outer s, or in no orbital, as between the atoms. Most metals' empty p shells aren't projected on, so their neighbours' counts and shares take in part of that weight.", "The empty d shell of Ba is projected on for the shares, and not for the counts.", "The d shell of Ba is wide enough to take in part of the neighbours' states, so its weight at the Fermi level can be too high.", "These states are calculated without spin–orbit coupling, which would split Ba 5p, In 5p and Sb 5p."], "structure": {"cell": {"a": 4.774, "c": 11.158}, "sites": [["Ba", "2g", 0, 0.5, 0.2569], ["Pd", "1a", 0, 0, 0], ["Pd", "2g", 0, 0.5, 0.6156], ["In", "1b", 0.5, 0.5, 0], ["Sb", "1c", 0.5, 0.5, 0.5], ["Sb", "1d", 0, 0, 0.5], ["Sb", "2g", 0, 0.5, 0.8562]], "relaxed_in": "r²SCAN+rVV10", "starting_structure": "a calculated one from the Alexandria database"}, "values": {"filled_shells": {"Ba 5p": {"electrons_per_atom": 6.0, "centre_eV": -13.78, "lower_mark_eV": -13.9, "upper_mark_eV": -13.0}, "Pd 4d": {"electrons_per_atom": 9.4, "centre_eV": -3.12, "lower_mark_eV": -4.6, "upper_mark_eV": -1.5}, "In 5s": {"electrons_per_atom": 1.2, "centre_eV": -6.28, "lower_mark_eV": -10.5, "upper_mark_eV": -1.6}, "In 5p": {"electrons_per_atom": 2.1, "centre_eV": null, "lower_mark_eV": null, "upper_mark_eV": -1.2}, "Sb 5s": {"electrons_per_atom": 1.7, "centre_eV": -9.62, "lower_mark_eV": -11.1, "upper_mark_eV": -3.9}, "Sb 5p": {"electrons_per_atom": 3.7, "centre_eV": -3.21, "lower_mark_eV": -6.1, "upper_mark_eV": -0.7}}, "states_at_the_fermi_level_per_eV_per_atom": 0.38, "mean_states_per_eV_per_atom_in_ranges_from_the_fermi_level": {"−1.5 to 0 eV": 0.5, "−0.3 to 0 eV": 0.37, "0 to 0.3 eV": 0.34, "0 to 1.5 eV": 0.3}, "shares_at_the_fermi_level_percent": {"Sb 5p": 44, "Pd 4d": 24, "Ba 5d": 13, "Sb 5s": 5, "In 5s": 4, "In 5p": 4, "the rest": 7}, "states_at_the_fermi_level_per_eV_per_atom_of_its_element": {"Ba 5d": 0.24, "Pd 4d": 0.3, "In 5s": 0.15, "In 5p": 0.14, "Sb 5s": 0.044, "Sb 5p": 0.42}}, "ground_state": {"method": "r²SCAN+rVV10", "program": "our DFT code", "energy_above_hull_meV_per_atom": 48, "magnetic_order": "none"}, "notes_on_the_results": {"notes": ["Part of In 5p lies far down, among the s bands, which pull its lower mark down to −10.5 eV, and can pull its centre too, which comes out at −4.47 eV, so neither is given as a value.", "Within 1.5 eV of the Fermi level the density of states, per eV and atom and averaged over about 0.1 eV, is highest (0.71) at the lower end of that range. Within 1.5 eV of the Fermi level it is lowest (0.27) at +1.20 eV."]}, "run_times": {"this_property": ["Our DFT code, r²SCAN+rVV10 single point with density of states, 2 runs (10 atoms, 256 k-points, 1,176-point k-mesh for the density of states): 40 to 59 s each on 16 vCPUs (AMD EPYC).", "Of these, the runs added for the analysis of the shells (methods run: r²SCAN+rVV10) used 11 vCPU-minutes.", "Of these, the runs added for the analysis of the Fermi level (methods run: r²SCAN+rVV10) used 16 vCPU-minutes.", "A calculation may also rest on runs that weren't added for it."]}}